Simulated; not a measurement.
{"formula": "LaAlO3", "space_group": "Cmcm", "property": "large polarons", "method": {"name": "r²SCAN, by Fröhlich's model and Feynman's solution of it, from the band masses, the Born charges and the vibrations at Γ", "program": "dft", "known_error": "In our tests on six simple semiconductors and halides, the electrons' coupling lay within 20% of the value that follows from measurements in five (listed by Devreese, arXiv:cond-mat/0004497) and was half of it in CuCl (whose measured phonon we took from memory), and holes, edges of d or f bands and compounds of Pb, Bi or Po weren't tested."}, "notes": ["Masses are in electron masses, at the polar phonons' energy from each band edge, and α is the Fröhlich coupling. The model leaves out short-range forces, which can trap a carrier whatever its α.", "The remaining notes are on the crystal's structure and ground state.", "The gap in r²SCAN is typically 20 to 30% too narrow, by our tests."], "structure": {"cell": {"a": 12.304, "b": 7.095, "c": 10.177}, "sites": [["La", "4a", 0, 0, 0], ["La", "8e", 0.3292, 0, 0], ["Al", "4c", 0, 0.406, 0.25], ["Al", "8g", 0.1289, 0.7944, 0.25], ["O", "4c", 0, 0.9042, 0.25], ["O", "8f", 0, 0.3118, 0.0911], ["O", "8g", 0.1191, 0.5458, 0.25], ["O", "16h", 0.1773, 0.1565, 0.5936]], "relaxed_in": "r²SCAN", "starting_structure": "a calculated one from the Alexandria database"}, "values": {"electron_frohlich_coupling": 2.54, "electron_polaron_binding_meV": 152, "electron_polaron_mass_m_e": 0.88, "hole_frohlich_coupling": 7.39, "hole_polaron_binding_meV": null, "hole_polaron_mass_m_e": null, "mean_longitudinal_polar_phonon_meV": 58}, "ground_state": {"method": "r²SCAN", "program": "dft", "energy_above_hull_meV_per_atom": 50, "magnetic_order": "none"}, "notes_on_the_results": {"notes": ["ε∞ is 3.35 and ε₀ is 13.6, and 1/ε∞ − 1/ε₀, as a mean over directions, is 0.224. The longitudinal polar modes that screen most lie between 31 and 109 meV. One mean stands for them only roughly.", "Electrons, at Γ: the conductivity mass is 0.53, and α uses ⟨√m⟩² = 0.52. Summed over the polar modes, α is 2.54, and with a mean phonon of 58 meV the length √(ħ/2mω) is 11.3 Å. The polaron is bound by 152 meV, and its mass is 0.88.", "Holes, at Γ: the conductivity mass is 4.1, and α uses ⟨√m⟩² = 4.2. Summed over the polar modes, α is 7.39, and with a mean phonon of 57 meV the length √(ħ/2mω) is 4.0 Å. The polaron is bound by 499 meV, and its mass is 180. With the band's anisotropy, the coupling adds to the polaron's mass, to first order, as α = 10.19 would in a round band. By direction and band, the masses run from about 1.0 to 31 or more, so one mass stands for them only roughly. The polaron's binding and mass count as no value, since so strongly coupled a carrier may well trap itself and hop, which a large polaron's model doesn't describe. Many carriers would lie further from the edge than the band was followed, so the conductivity mass and the polaron's mass are rough.", "Each band within 0.12 eV of an edge is calculated out to 0.4 Å⁻¹ from it, and interpolated smoothly between the calculated directions. The conductivity mass is from the carriers' mean squared speed in those bands, by Boltzmann's weights. Their kT is set to two fifths of the phonons' energy, so that a parabolic band's current would be carried at that energy.", "For the coupling and the range of masses, a band is taken as a parabola in each direction, which understates α and the polaron's mass where it flattens further out. Where it doesn't reach the phonons' energy, the parabola is fitted where it comes nearest to that, and is rough. In the coupling, a split-off band counts by its Boltzmann factor at 300 K, or is left out if it's over 0.04 eV away and flat in some direction. A polaron's mass is the conductivity mass times the factor that Feynman's whole solution gives for the ellipsoid that best fits its band.", "The remaining notes are on the crystal's structure and ground state.", "The crystal lies 50 meV per atom above another structure of this formula, a measured one (COD 1521190) in space group R-3c."]}, "run_times": {"this_property": ["r²SCAN DFPT Γ-point phonons, permittivity and Born charges with their ground state (30 atoms, 24 k-points, further k-points of its own for the field's response): 66 s on 16 vCPUs (AMD EPYC).", "r²SCAN single point with band energies (30 atoms, 24 k-points, bands at 56 k-points): 17 s on 16 vCPUs (Intel Xeon).", "Together these used 22 vCPU-minutes."]}}